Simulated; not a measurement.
{"conductor": "Cu (fcc)", "space_group": "Fm-3m (225)", "shape": "a free-standing (111) film", "atoms_in_the_bare_cut's_repeat": "Cu15", "cover_on_the_upper_face": "F", "nominal_thickness_nm_at_r²SCAN's_lattice": 3.1, "series": ["The (111) films of Cu (fcc), with F on the upper face", "Covers on the 3.10 nm (111) film of Cu (fcc)"], "about": "The ballistic conductance counts the channels that are open along the current, with the atoms at rest. It's the most that this perfect periodic structure could pass, with ideal contacts, and isn't a resistivity: a real line conducts far less once it's longer than a mean free path, and roughness can scatter its surface's states most.", "method": "Plane-wave PAW DFT in VASP, in r²SCAN, PBEsol and RPBE, at 450 eV, with the datasets F and Cu, about 13 Å of vacuum and no dipole correction. The structure is r²SCAN's, and in PBEsol and RPBE it's scaled evenly to that method's own bulk volume, without being relaxed again. The self-consistent run, which gives the work function, has a Gaussian smearing of 0.06 eV, and k-points that span 96 Å or more. In its fixed potential we took the bands and their slopes at 198 k-points in r²SCAN. Our own script then continued each level linearly across its cell of that mesh, found the chemical potential at 300 K, and averaged the number of open channels over the electrons' energies. The bulk's values are calculated likewise, along the same direction. The nominal thickness is that of a layer that holds the conductor's atoms at the bulk's mean volume for an atom. The adsorption energy is over the bare film and half of a molecule of F2, at 0 K and with no zero-point energy, so a negative one binds. 1 fΩ m² is 10⁻¹⁵ Ω m², and one quantum is 77.5 µS.", "structure_found_by": "It's a flat cut through the crystal. It keeps r²SCAN's bulk lattice along its plane, in the shortest repeat. PBEsol relaxed all its atoms, both as cut and from a shaken start with no symmetry. The shaken one ended no lower, to within 6 meV, so r²SCAN then relaxed the other. Longer repeats and other packings weren't searched, so it needn't be the lowest form, and a real film might reconstruct or break up. One F atom in each 2 of those repeats was then set on the upper face at 6 places in turn, and the whole film was shaken and relaxed in PBEsol. Those ended up to 0.04 eV apart, and r²SCAN relaxed the lowest, in any symmetry that it nearly had and that cost it no energy. It did the same for the next that was over 0.02 eV higher, and this is the lower of the two. Other coverages, other orders and starts beneath the face weren't tried. The cover has one atom in every 2 repeats of the bare film, or 9.0 per nm². It's perfectly ordered, so it changes the bands but scatters nothing. Its atoms lie 2.5 Å apart, in rows that are 4.4 Å apart and run at 60° to [10-1] and 30° to [1-21]. r²SCAN's relaxation has 0.1 eV of smearing, and k-points that span 40 Å or more. With those it also tried a start with parallel moments and one with mixed signs. No moment of 0.1 μB stayed that lowers the cell by 3 meV, so the final runs start with no spin.", "tests": "Our sums gave free electrons' exact conductance within 1% in one, two and three dimensions, but they can miscount at a node or a small gap, usually upwards, unless the mesh there is very fine. Several metals' bulk conductances are within about 1% of those that a second code, our DFT code, gave by another method, and CoSi's and CuAl2's within 3%. A finer mesh moved most tested bulks' by at most about 1%. In seven films, of Cu, Ru, Mo, NiAl, MoP, CoSi and NbAs, a cutoff of 600 eV, 5 Å more vacuum, denser k-points or a finer mesh for the bands moved r²SCAN's conductance by at most 1.1%, its excess energy by 0.4% and its work function by 0.03 eV (0.7%). ", "lab_check": "The conductance hasn't been checked against measurements. The work functions missed our check, on 24 clean faces of ten elements, in films of 1.5 nm or more, against Derry, Kern and Worth's recommended values (as arXiv:1902.07811 quotes them). On average r²SCAN's were 0.28 eV (5.9%) off, PBEsol's 0.20 eV (4.2%) and RPBE's 0.41 eV (8.7%), mostly too low, where our mark was 5%. Their changes between faces were 38 to 43% off, against a mark of 35%, though about 89% had the right sign.", "results": {"r²SCAN": {"ballistic_conductance_along": {"[10-1]": {"in_quanta_of_2e2_over_h_per_nm_of_width": 35.9, "per_area_of_the_cross_section_per_fOhm_m2": 0.899, "the_bulk's_per_fOhm_m2": 1.17, "over_the_bulk's": 0.765, "over_the_bare_film's": 0.771, "quanta_with_the_chemical_potential_shifted_by_eV": {"-0.2": 34.9, "-0.1": 35.6, "+0.1": 35.5, "+0.2": 35.8}, "conductivity_over_the_bulk's_if_all_states_had_one_lifetime": 0.621}, "[1-21]": {"in_quanta_of_2e2_over_h_per_nm_of_width": 39.6, "per_area_of_the_cross_section_per_fOhm_m2": 0.991, "the_bulk's_per_fOhm_m2": 1.13, "over_the_bulk's": 0.879, "over_the_bare_film's": 0.912, "quanta_with_the_chemical_potential_shifted_by_eV": {"-0.2": 38.6, "-0.1": 39.5, "+0.1": 38.4, "+0.2": 38.6}, "conductivity_over_the_bulk's_if_all_states_had_one_lifetime": 0.757}}, "density_of_states_at_the_chemical_potential_per_eV_and_atom_of_the_conductor": 0.289, "the_bulk's_density_of_states": 0.282, "mean_of_the_two_faces'_work_functions_eV": 5.72, "adsorption_energy_eV_per_atom": -2.97}, "PBEsol": {"lengths_scaled_by": 0.9966, "ballistic_conductance_along": {"[10-1]": {"in_quanta_of_2e2_over_h_per_nm_of_width": 36.2, "per_area_of_the_cross_section_per_fOhm_m2": 0.908, "the_bulk's_per_fOhm_m2": 1.18, "over_the_bulk's": 0.768, "over_the_bare_film's": 0.773, "quanta_with_the_chemical_potential_shifted_by_eV": {"-0.2": 35.1, "-0.1": 35.7, "+0.1": 35.7, "+0.2": 36.0}, "conductivity_over_the_bulk's_if_all_states_had_one_lifetime": 0.619}, "[1-21]": {"in_quanta_of_2e2_over_h_per_nm_of_width": 39.9, "per_area_of_the_cross_section_per_fOhm_m2": 1.0, "the_bulk's_per_fOhm_m2": 1.14, "over_the_bulk's": 0.882, "over_the_bare_film's": 0.915, "quanta_with_the_chemical_potential_shifted_by_eV": {"-0.2": 39.0, "-0.1": 39.8, "+0.1": 38.6, "+0.2": 38.5}, "conductivity_over_the_bulk's_if_all_states_had_one_lifetime": 0.753}}, "density_of_states_at_the_chemical_potential_per_eV_and_atom_of_the_conductor": 0.305, "the_bulk's_density_of_states": 0.295, "mean_of_the_two_faces'_work_functions_eV": 5.71, "adsorption_energy_eV_per_atom": -2.7}, "RPBE": {"lengths_scaled_by": 1.0272, "ballistic_conductance_along": {"[10-1]": {"in_quanta_of_2e2_over_h_per_nm_of_width": 36.5, "per_area_of_the_cross_section_per_fOhm_m2": 0.889, "the_bulk's_per_fOhm_m2": 1.12, "over_the_bulk's": 0.795, "over_the_bare_film's": 0.802, "quanta_with_the_chemical_potential_shifted_by_eV": {"-0.2": 34.8, "-0.1": 35.8, "+0.1": 35.5, "+0.2": 36.5}, "conductivity_over_the_bulk's_if_all_states_had_one_lifetime": 0.647}, "[1-21]": {"in_quanta_of_2e2_over_h_per_nm_of_width": 39.4, "per_area_of_the_cross_section_per_fOhm_m2": 0.96, "the_bulk's_per_fOhm_m2": 1.07, "over_the_bulk's": 0.895, "over_the_bare_film's": 0.931, "quanta_with_the_chemical_potential_shifted_by_eV": {"-0.2": 38.3, "-0.1": 39.0, "+0.1": 38.0, "+0.2": 38.7}, "conductivity_over_the_bulk's_if_all_states_had_one_lifetime": 0.778}}, "density_of_states_at_the_chemical_potential_per_eV_and_atom_of_the_conductor": 0.322, "the_bulk's_density_of_states": 0.309, "mean_of_the_two_faces'_work_functions_eV": 5.52, "adsorption_energy_eV_per_atom": -2.46}}, "agreement_on_the_conductance_per_area": {"[10-1]": {"range_across_methods_as_percent_of_their_mean": 2, "it_is": "below the bulk's in every method"}, "[1-21]": {"range_across_methods_as_percent_of_their_mean": 4, "it_is": "below the bulk's in every method"}}, "inside_the_film": {"about": "In r²SCAN. The shares of the conductance along [10-1] weigh each state by its projections on the atoms' spheres, which favour d orbitals.", "layers": 15, "spacings_of_the_top_layers_in_the_bulk_and_here_A": [[2.064, 2.042], [2.064, 2.072], [2.064, 2.068]], "the_cover": {"atoms_per_nm2": 9.0, "height_over_the_conductor's_highest_atom_A": 1.33, "bonds_within_1.25_times_its_shortest_A": {"Cu": [1.95, 2.06, 2.06]}, "percent_of_the_conductance": 0.8}, "percent_of_the_conductance_by_layer_from_the_top": [["Cu2", 5.7], ["Cu2", 6.3], ["Cu2", 6.6], ["Cu2", 6.7], ["Cu2", 6.7], ["Cu2", 6.7], ["Cu2", 6.7], ["Cu2", 6.7], ["Cu2", 6.7], ["Cu2", 6.7], ["Cu2", 6.7], ["Cu2", 6.8], ["Cu2", 6.8], ["Cu2", 6.6], ["Cu2", 6.8]], "surface_states": {"about": "States with over three quarters of their weight within 5 Å of the outermost atoms. We haven't tested which of them are topological.", "percent_of_the_conductance": 0, "percent_of_the_atoms_that_lie_there": 35}}, "structure_in_r²SCAN": {"repeat_A": [[3.7926, 2.1896, 0.0], [-1.2642, 2.1896, 0.0]], "currents'_directions": {"[10-1]": [1.0, 0.0, 0.0], "[1-21]": [0.0, -1.0, 0.0]}, "atoms_A": [["Cu", 2.525, 1.468, 7.499], ["Cu", 1.262, 0.739, 9.55], ["Cu", -0.001, 0.009, 11.613], ["Cu", 2.527, 1.469, 13.681], ["Cu", 1.263, 0.739, 15.747], ["Cu", -0.003, 0.008, 17.817], ["Cu", 2.526, 1.468, 19.889], ["Cu", 1.262, 0.738, 21.962], ["Cu", 0.0, 0.009, 24.033], ["Cu", 2.525, 1.468, 26.097], ["Cu", 1.264, 0.739, 28.163], ["Cu", 0.0, 0.01, 30.227], ["Cu", 2.527, 1.469, 32.293], ["Cu", 1.284, 0.751, 34.396], ["Cu", 0.061, 0.045, 36.358], ["Cu", 3.79, 3.658, 7.499], ["Cu", 2.527, 2.928, 9.549], ["Cu", 1.263, 2.199, 11.614], ["Cu", 3.79, 3.658, 13.68], ["Cu", 2.527, 2.929, 15.747], ["Cu", 1.261, 2.198, 17.817], ["Cu", 3.79, 3.658, 19.888], ["Cu", 2.527, 2.929, 21.962], ["Cu", 1.265, 2.2, 24.028], ["Cu", 3.792, 3.659, 26.096], ["Cu", 2.529, 2.93, 28.157], ["Cu", 1.267, 2.201, 30.222], ["Cu", 3.801, 3.664, 32.292], ["Cu", 2.54, 2.936, 34.334], ["Cu", 1.251, 2.192, 36.456], ["F", 2.698, 1.567, 37.787]]}, "run_times": ["r²SCAN relaxation of a bulk crystal, in VASP (1 atoms): 18 s on 16 vCPUs (AMD EPYC).", "r²SCAN bands of a bulk crystal, in VASP (1 atoms): 175 s on 16 vCPUs (AMD EPYC).", "PBEsol relaxation of a bulk crystal, in VASP, 2 runs (1 atoms): 5 to 10 s each on 16 vCPUs (AMD EPYC).", "PBEsol bands of a bulk crystal, in VASP (1 atoms): 83 s on 16 vCPUs (AMD EPYC).", "RPBE relaxation of a bulk crystal, in VASP, 2 runs (1 atoms): 6 to 14 s each on 16 vCPUs (AMD EPYC).", "RPBE bands of a bulk crystal, in VASP (1 atoms): 78 s on 16 vCPUs (AMD EPYC).", "PBEsol relaxation of a film, in VASP, 2 runs (15 atoms): 329 to 971 s each on 16 vCPUs (AMD EPYC, Intel Xeon).", "r²SCAN relaxation of a film, in VASP (15 atoms): 689 s on 16 vCPUs (AMD EPYC).", "r²SCAN single point of a film, in VASP, 3 runs (15 atoms): 599 to 4,133 s each on 16 vCPUs (AMD EPYC, Intel Xeon).", "r²SCAN bands of a film, in VASP (15 atoms): 2,208 s on 16 vCPUs (AMD EPYC).", "r²SCAN single point of a bulk crystal, in VASP (1 atoms): 161 s on 16 vCPUs (AMD EPYC).", "PBEsol bands of a film, in VASP (15 atoms): 646 s on 16 vCPUs (Intel Xeon).", "PBEsol single point of a bulk crystal, in VASP (1 atoms): 61 s on 16 vCPUs (AMD EPYC).", "RPBE bands of a film, in VASP (15 atoms): 1,164 s on 16 vCPUs (AMD EPYC).", "RPBE single point of a bulk crystal, in VASP (1 atoms): 91 s on 16 vCPUs (AMD EPYC).", "PBEsol relaxation of a film, in VASP, 8 runs (31 atoms): 311 to 4,566 s each on 32 vCPUs (AMD EPYC, Intel Xeon).", "PBEsol relaxation of a film, in VASP, which ended unfinished (31 atoms): 10,836 s on 32 vCPUs (Intel Xeon).", "r²SCAN relaxation of a film, in VASP, 2 runs (31 atoms): 4,193 to 4,578 s each on 32 vCPUs (AMD EPYC, Intel Xeon).", "r²SCAN single point of a film, in VASP, 4 runs (31 atoms): 1,771 to 3,022 s each on 32 vCPUs (AMD EPYC, Intel Xeon).", "r²SCAN bands of a film, in VASP (31 atoms): 8,812 s on 32 vCPUs (AMD EPYC).", "r²SCAN relaxation of a molecule, in VASP, 2 runs (2 atoms): 22 to 31 s each on 16 vCPUs (AMD EPYC).", "r²SCAN single point of a molecule, in VASP (2 atoms): 42 s on 16 vCPUs (AMD EPYC).", "PBEsol bands of a film, in VASP (31 atoms): 5,761 s on 32 vCPUs (Intel Xeon).", "PBEsol single point of a film, in VASP (15 atoms): 902 s on 16 vCPUs (Intel Xeon).", "PBEsol relaxation of a molecule, in VASP, 2 runs (2 atoms): 6 to 47 s each on 16 vCPUs (AMD EPYC).", "PBEsol single point of a molecule, in VASP (2 atoms): 12 s on 16 vCPUs (AMD EPYC).", "RPBE bands of a film, in VASP (31 atoms): 4,956 s on 32 vCPUs (Intel Xeon).", "RPBE single point of a film, in VASP (15 atoms): 1,499 s on 16 vCPUs (AMD EPYC).", "RPBE relaxation of a molecule, in VASP, 2 runs (2 atoms): 8 to 17 s each on 16 vCPUs (AMD EPYC).", "RPBE single point of a molecule, in VASP (2 atoms): 12 s on 16 vCPUs (AMD EPYC)."]}